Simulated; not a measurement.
{"formula": "MnUSe3", "space_group": "Cmcm", "property": "altermagnetism and spin splitting", "method": {"name": "r²SCAN", "program": "dft", "known_error": "Its classing of a given order agreed with a second analysis for all 137 antiferromagnets in our tests, and r²SCAN overstated the largest splitting by 40% in the one metal that we set against photoemission (Yang et al., arXiv:2405.12575)."}, "notes": ["These values belong to the calculated collinear order, which may well not be the real one, and another order would have others.", "A mean splitting is over a k-mesh with points where symmetry allows no splitting, which in our tests made it typically 5% too low, and can hide most of a small one.", "The remaining notes are on the crystal's structure and ground state.", "A partly filled 5f shell has several states in r²SCAN, and a calculation can end in one that is up to 0.1 eV per atom above the lowest, with another gap and another ranking of the magnetic orders.", "The moments on uranium are the spins alone, without the orbital moment, which opposes the spin and is usually as large or larger. The real moments on uranium, and their order, may be quite different, or they may vanish.", "r²SCAN puts the filled 5f levels of uranium too high and the empty ones too low, so the real gap may be much wider than r²SCAN's.", "The ground state's two gaps alone don't show whether spin–orbit coupling has inverted the bands.", "With spin–orbit coupling a gap in r²SCAN is usually too narrow, unless the bands are inverted, so it needn't be nearer the real one than the gap without.", "r²SCAN can choose the wrong magnetic order, or give one to a crystal that really has none."], "caution": "The crystal's structure or ground state is in some doubt; see the notes after the results.", "values": {"is_altermagnet": true, "largest_spin_moment_within_a_sphere_μB": 4.29, "wave_type": "d", "mean_splitting_in_the_top_1_eV_of_filled_states_eV": 0.021, "mean_splitting_in_the_bottom_1_eV_of_empty_states_eV": 0.007, "largest_splitting_in_those_filled_states_eV": 0.215, "is_clearly_below_other_sorts_of_order": false, "best_other_order_less_best_altermagnet_meV_per_magnetic_atom": 0.6}, "structure": {"cell": {"a": 3.937, "b": 12.617, "c": 9.317}, "sites": [["Mn", "4a", 0, 0, 0], ["U", "4c", 0, 0.2484, 0.25], ["Se", "4c", 0, 0.913, 0.25], ["Se", "8f", 0, 0.3564, 0.5605]], "relaxed_in": "r²SCAN", "starting_structure": "a measured one from the Crystallography Open Database"}, "ground_state": {"method": "r²SCAN", "program": "dft", "energy_above_hull_meV_per_atom": 7, "magnetic_order": "antiferromagnetic", "kind_of_order_is_decided_in_this_method": false}, "notes_on_the_results": {"notes": ["In the calculated order, spins are opposed in half of the Mn–U pairs at 3.90 Å and in none of the Mn–Mn pairs at 3.94 Å. The real crystal's pattern can be another.", "It is an altermagnet, of d-wave type. No translation or inversion takes one spin's atoms to the other's, but a twofold screw rotation does. So the two spins' bands are split, with a sign that changes across two surfaces through Γ. Of the orders that were searched, the best that isn't an altermagnet lies within 1 meV per Mn or U atom of it, which is too close to rank. An order that alternates from cell to cell is no altermagnet. For each of the 5 distinct ways to double the cell, the one that is most like this order was also run, with no atom moved from this order's own relaxed structure. The lowest of those, which alternates across the (010) planes, lies 2.8 meV per Mn or U atom higher. The energy that is given for the best other order counts the lowest of the doubled cells too.", "The splittings leave out spin–orbit coupling, and are between each band and the same band of the other spin at its k-point. The largest splitting found in the top 1 eV of the filled states is 0.21 eV, between −1.08 and −0.86 eV from the valence top, at a point near k = (0.08, 0.25, 0.33). Bands are paired in order of energy, which understates a splitting where they cross. Here k is in the reciprocal axes of the conventional cell.", "The remaining notes are on the crystal's structure and ground state.", "The magnetic order is undecided, since the lowest states are too close to rank with confidence.", "The gap depends on the order: in r²SCAN and on the same k-points, another state, with a net moment of 2.0 μB per formula unit, has a gap that is 0.08 eV narrower."]}, "run_times": {"this_property": ["r²SCAN single point, with its SCF unconverged (10 atoms, 96 k-points, spin-polarised): 9.2 min on 4 vCPUs (AMD EPYC).", "r²SCAN single point, 6 runs (spin-polarised): from 2.6 min (10 atoms, 96 k-points) to 9.3 min (20 atoms, 48 k-points) on 16 vCPUs (AMD EPYC), summing to 39 min.", "Together these used 11 vCPU-hours."]}}